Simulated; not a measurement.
{"formula": "Mg2(PO4)(OH)", "space_group": "Pnma", "property": "elastic stiffness", "method": {"name": "r²SCAN, from the stresses under strains of about 1% with the atoms relaxed, at 0 K", "program": "dft", "known_error": "In our tests of r²SCAN on semiconductors and insulators without moments, the bulk modulus was typically 6% from the measured one (167 crystals), and the shear modulus 4%, mostly too high (57)."}, "notes": ["The constants are the independent ones, in Voigt's notation, with x along a and y in the plane of a and b.", "The first three moduli are a polycrystal's, as Hill's means of Reuss's and Voigt's bounds, and they give the sound speeds and the Debye temperature. The hydrostatic bulk modulus is a single crystal's, in the limit of zero pressure. The minimum conductivity is Cahill's estimate of what vibrations alone would carry in the same solid fully disordered, at high temperature, and isn't the crystal's.", "An elastically stable crystal can still have unstable vibrations.", "The remaining notes are on the crystal's structure and ground state.", "A real form can lie above another if it is made at high pressure or temperature. DFT can also misrank two forms, as r²SCAN puts rutile above anatase, and hcp Co above bcc.", "The gap in r²SCAN is typically 20 to 30% too narrow, by our tests."], "caution": "The crystal's structure or ground state is in some doubt; see the notes after the results.", "values": {"bulk_modulus_GPa": 113, "shear_modulus_GPa": 61.0, "young_modulus_GPa": 155, "poisson_ratio": 0.27, "elastically_stable": true, "elastic_constants_GPa": {"C11": 187, "C12": 74.7, "C13": 75.0, "C22": 206, "C23": 77.8, "C33": 175, "C44": 58.4, "C55": 71.9, "C66": 62.8}, "density_g_per_cm3": 2.85, "hydrostatic_bulk_modulus_GPa": 113, "bulk_modulus_bounds_GPa": [113, 114], "shear_modulus_bounds_GPa": [60.6, 61.3], "universal_anisotropy_index": 0.06, "bulk_over_shear_modulus": 1.86, "young_moduli_along_x_y_z_GPa": [145, 160, 132], "linear_compressibilities_along_x_y_z_per_TPa": [3.02, 2.51, 3.3], "longitudinal_sound_speed_km_per_s": 8.26, "transverse_sound_speed_km_per_s": 4.62, "mean_sound_speed_km_per_s": 5.15, "debye_temperature_K": 702, "minimum_lattice_thermal_conductivity_W_per_m_K": 2.0}, "measured": ["Measured on Mg2PO4(OH) (holtedahlite, P31m): density 2.94 g/cm³.", "Measured on Mg2(PO4)(OH) (holtedahlite, P31m): density 2.94 g/cm³ (measured specific gravity, natural sample)."], "structure": {"cell": {"a": 8.24, "b": 6.137, "c": 7.391}, "sites": [["Mg", "4a", 0, 0, 0], ["Mg", "4c", 0.177, 0.25, 0.4226], ["H", "4c", 0.4479, 0.25, 0.2348], ["P", "4c", 0.3237, 0.25, 0.8331], ["O", "4c", 0.0413, 0.25, 0.186], ["O", "4c", 0.3651, 0.25, 0.6268], ["O", "4c", 0.4803, 0.25, 0.9387], ["O", "8d", 0.2218, 0.0456, 0.8754]], "relaxed_in": "r²SCAN", "starting_structure": "a calculated one from the Materials Project"}, "ground_state": {"method": "r²SCAN", "program": "dft", "energy_above_hull_meV_per_atom": 6, "magnetic_order": "none"}, "notes_on_the_results": {"notes": ["The remaining notes are on the crystal's structure and ground state.", "The crystal lies 6 meV per atom above another structure of this formula, one built by analogy with a form of Zn₂HPO₅, in space group Pnnm."]}, "run_times": {"this_property": ["r²SCAN relaxation in a fixed cell for the elastic constants, 7 runs (36 atoms, 48 k-points): from 14 s (3 steps) to 23 s (5 steps) on 16 vCPUs (AMD EPYC), summing to 2.3 min."]}}